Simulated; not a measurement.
{"formula": "Rb2SnI6", "space_group": "Fm-3m", "property": "spin–orbit splittings at the band edges", "method": {"name": "r²SCAN with spin–orbit coupling", "program": "dft", "known_error": "In our tests on 11 semiconductors with no atom heavier than tellurium, r²SCAN's split-off energies were typically 5% under the measured ones (in Carrier and Wei, arXiv:cond-mat/0403409), while its gaps are usually too narrow, and its spin splittings have had only one test against measurement (Sakano et al., arXiv:1205.3005)."}, "notes": ["The bands, and so the gap, were made self-consistent with spin–orbit coupling, with no atom moved.", "The crystal has an inversion, which with time reversal keeps every level twofold, so no band's spins are split.", "The remaining notes are on the crystal's structure and ground state.", "A real form can lie above another if it is made at high pressure or temperature. DFT can also misrank two forms, as r²SCAN puts rutile above anatase, and hcp Co above bcc.", "The ground state's two gaps alone don't show whether spin–orbit coupling has inverted the bands."], "caution": "Some of these results are doubtful; see the notes after them.", "structure": {"cell": {"a": 11.505}, "sites": [["Rb", "8c", 0.25, 0.25, 0.25], ["Sn", "4a", 0, 0, 0], ["I", "24e", 0.2489, 0, 0]], "relaxed_in": "r²SCAN+rVV10", "starting_structure": "a measured one from the Crystallography Open Database"}, "values": {"r²SCAN_gap_without_the_coupling_eV": 0.21, "r²SCAN_gap_with_the_coupling_eV": 0.14, "valence_top_at": "Γ", "conduction_bottom_at": "Γ", "valence_spin_splitting_meV": 0, "valence_spin_splitting_coefficient_α_eV_Å": 0, "conduction_spin_splitting_meV": 0, "conduction_spin_splitting_coefficient_α_eV_Å": 0}, "ground_state": {"method": "r²SCAN+rVV10", "program": "dft", "energy_above_hull_meV_per_atom": 11, "magnetic_order": "none"}, "notes_on_the_results": {"notes": ["In so narrow a gap the coupling may have inverted the bands, which this calculation doesn't check.", "Without the coupling, the valence edge at Γ is a threefold level. With it, the edge there is fourfold, counting spins, and a twofold level lies 488 meV lower. That is large beside the gap at that point, which is 136 meV with the coupling and 210 meV without it. So the bands are near an inversion, and it isn't counted as a split-off energy.", "Without the coupling, the conduction edge isn't a threefold level that lies clear of the other bands, so it gets no split-off energy.", "The remaining notes are on the crystal's structure and ground state.", "The crystal lies 11 meV per atom above another structure of this formula, one from Alexandria in space group P2_1/c.", "In r²SCAN+rVV10, a gap as narrow as this crystal's is often half the real one, or less."]}, "run_times": {"this_property": ["r²SCAN single point, 2 runs (9 atoms): 9 s (3×3×3 k-mesh) and 13 s (5×5×5 k-mesh) on 4 vCPUs (AMD EPYC).", "r²SCAN single point with band energies, 2 runs (9 atoms, 4×4×4 k-mesh): 10 s (bands at 2 k-points) and 17 s (bands at 32 k-points) on 4 vCPUs (AMD EPYC).", "r²SCAN+SOC single point with band energies (9 atoms, 4×4×4 k-mesh, with a search for the band edges over many further k-points): 11 s on 16 vCPUs (AMD EPYC).", "Together these used 6.2 vCPU-minutes."]}}